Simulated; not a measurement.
{"formula": "Ti3NbMo", "space_group": "C2/m", "property": "relaxed structure and formation energy", "method": {"name": "r²SCAN", "program": "dft", "known_error": "On alloys and other crystals with few anions or none in our tests, it missed measured formation enthalpies by 0.05 eV per atom and volumes by 1.5% on average. Its competing phases and elements may have used any of our builds. Put on one zero, their energies agreed within 0.13 meV per atom in nine of ten, but about one magnetic run in fifty ended in another state."}, "notes": ["A learned potential took the relaxation's first steps, and DFT finished it. No distortion of lower symmetry was looked for, except any that an order of spins or orbitals brings, so the crystal may be unstable against one.", "The hull is built from a list of measured and predicted phases of these elements, in the same method. Most of those were relaxed by a learned potential and then loosely by DFT, which in a few left the potential's cell as it was.", "In our tests the cohesive energies of 22 transition metals missed by 0.4 eV per atom on average, and a compound carries its elements' errors in proportion.", "The states at the Fermi level are averaged over about 0.1 eV.", "A label such as Ti1 counts that element's sites, in the structure's order.", "The formation energy is relative to ω-Ti (lower in r²SCAN than its usual form), bcc Nb and bcc Mo.", "Our list of phases has no other structure of this formula, so none was compared."], "caution": "Some of these results are doubtful; see the notes after them.", "values": {"formation_energy_eV_per_atom": -0.026, "energy_above_hull_meV_per_atom": 30, "cohesive_energy_eV_per_atom": 5.25, "band_gap_eV": 0.0, "states_at_fermi_level_per_eV_per_atom": 1.14, "unenhanced_sommerfeld_coefficient_mJ_per_K2_per_mol_of_atoms": 2.7, "density_g_per_cm3": 6.54, "volume_Å3_per_atom": 16.89, "magnetic_order": "antiferromagnetic", "kind_of_order_is_decided_in_this_method": false, "net_moment_μB_per_formula_unit": 0.0, "dimensions_of_bonding": 3, "is_polar": false, "nearest_neighbours_Å": {"Nb–Mo": 2.68, "Ti–Mo": 2.68, "Ti–Ti": 2.84}, "neighbours": {"Ti1": "4 Mo (2 at 2.68 and 2 at 2.78 Å), 8 Ti at 2.85 to 3.19 Å and 1 Nb at 3.19 Å", "Ti2": "3 Mo (2 at 2.68 and 1 at 3.24 Å), 7 Ti at 2.84 to 3.19 Å and 4 Nb (2 at 2.93, 1 at 3.19 and 1 at 3.44 Å)", "Ti3": "9 Ti at 2.85 to 3.19 Å, 3 Nb (2 at 2.88 and 1 at 3.35 Å) and 2 Mo at 3.22 and 3.41 Å", "Nb": "2 Mo at 2.68 Å, 4 Nb (2 at 2.84 and 2 at 3.19 Å) and 8 Ti at 2.88 to 3.44 Å", "Mo": "9 Ti (6 at 2.68 to 2.78 and 3 at 3.22 to 3.41 Å), 2 Nb at 2.68 Å and 3 Mo (2 at 3.19 and 1 at 3.36 Å)"}, "lowest_mixture_of_other_formulas": [{"formula": "Ti", "share_of_atoms": 0.467}, {"formula": "Nb3Mo2", "space_group": "I4/mmm", "share_of_atoms": 0.333, "formation_energy_eV_per_atom": -0.117, "structure_is_from": "Alexandria"}, {"formula": "Ti2Mo", "space_group": "C2/m", "share_of_atoms": 0.2, "formation_energy_eV_per_atom": -0.087, "structure_is_by_analogy": true}], "energy_above_that_mixture_meV_per_atom": 30}, "structure": {"cell": {"a": 16.295, "b": 3.194, "c": 6.623, "beta": 101.56}, "sites": [["Ti", "4i", 0.0003, 0, 0.2817], ["Ti", "4i", 0.1922, 0, 0.3619], ["Ti", "4i", 0.4087, 0, 0.9548], ["Nb", "4i", 0.1991, 0, 0.8463], ["Mo", "4i", 0.395, 0, 0.4338]], "relaxed_in": "r²SCAN", "before_relaxation": {"source": "a calculated one from the Alexandria database", "space_group": "C2/m", "cell": {"a": 16.311, "b": 3.196, "c": 6.624, "beta": 101.25}, "sites": [["Ti", "4i", 0.0007, 0, 0.2813], ["Ti", "4i", 0.1926, 0, 0.3591], ["Ti", "4i", 0.4089, 0, 0.9558], ["Nb", "4i", 0.1995, 0, 0.8471], ["Mo", "4i", 0.3956, 0, 0.4386]]}}, "notes_on_the_results": {"notes": ["The relaxed crystal is itself among the listed phases, one from Alexandria.", "The magnetic order is undecided, since the lowest states are too close to rank with confidence. Only some starts reach its moments, and DFT often gives such a metal moments that the real one lacks, so this one's may not be real."]}, "run_times": {"relaxation_and_ground_state": ["The learned potential PET-MAD, first guess at the structure, which DFT may not use (10 atoms): 16 s on 4 vCPUs (AMD EPYC).", "r²SCAN single point, 5 runs (10 atoms): from 15 s (288 k-points, light settings) to 18 s (60 k-points, spin-polarised) on 4 vCPUs (AMD EPYC), summing to 84 s.", "r²SCAN single point, 22 runs: from 11 s (10 atoms, 288 k-points, spin-polarised, light settings) to 2.1 min (20 atoms, 320 k-points, spin-polarised) on 16 vCPUs (AMD EPYC), summing to 8.9 min.", "r²SCAN relaxation, 5 runs: from 14 s (10 atoms, 240 k-points, 5 steps) to 4.2 min (20 atoms, 320 k-points, spin-polarised, 7 steps) on 16 vCPUs (AMD EPYC), summing to 5.4 min.", "r²SCAN single point with band energies (20 atoms, 320 k-points, bands at 364 k-points, spin-polarised): 2.0 min on 16 vCPUs (AMD EPYC).", "Together these used 4.5 vCPU-hours."]}}